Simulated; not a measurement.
{"formula": "SrMg2Sn2O7", "space_group": "I4/mmm", "property": "refractive index and optical absorption", "method": {"name": "r²SCAN by independent particles, moved to HSE06's gap, without excitons, local fields, phonons or spin–orbit coupling", "program": "dft", "known_error": "In our tests on 54 crystals with direct gaps over 1.2 eV, it missed the refractive index measured below the gap by 3% on average, while Abbe numbers were about a quarter too high, and absorption near the edge was often only half the measured."}, "notes": ["The onsets share the error of HSE06's gap. In our tests on 31 oxides and halides of Zn, Cd, Ga, In, Ge, Sn or Sb, HSE06's gap was nearly always narrower than the measured one, by 0.55 eV on average.", "The remaining notes are on the crystal's structure and ground state.", "The gap of an oxide of Zn, Cd, In or tetravalent Sn in r²SCAN is often half the real one."], "values": {"refractive_index_at_long_wavelengths": 1.84, "electronic_permittivity": 3.39, "refractive_index_at_589_nm": 1.87, "birefringence_at_long_wavelengths": 0.002, "birefringence_at_589_nm": 0.0, "abbe_number": 39, "onset_of_direct_absorption_at_1_per_μm_eV": 4.3, "onset_above_band_gap_eV": 0.91, "onset_of_direct_absorption_at_10_per_μm_eV": 5.12, "direct_absorption_at_589_nm_per_μm": 0, "efficiency_of_an_ideal_solar_cell_0.5_μm_thick_by_direct_absorption_percent": 0.0}, "structure": {"cell": {"a": 4.111, "c": 17.106}, "sites": [["Sr", "2a", 0, 0, 0], ["Mg", "4d", 0, 0.5, 0.25], ["Sn", "4e", 0, 0, 0.3837], ["O", "2b", 0, 0, 0.5], ["O", "4e", 0, 0, 0.2637], ["O", "8g", 0, 0.5, 0.1201]], "relaxed_in": "r²SCAN", "starting_structure": "a calculated one from the Alexandria database"}, "ground_state": {"method": "r²SCAN", "program": "dft", "energy_above_hull_meV_per_atom": 68, "magnetic_order": "none"}, "notes_on_the_results": {"notes": ["Every transition is moved up by 0.98 eV, which makes the least direct gap 4.28 eV, as in HSE06. The band gap in HSE06 is 3.39 eV, and without phonons nothing is absorbed between the two.", "The transition across r²SCAN's least direct gap, at Γ, is allowed: its Kane energy 2|p|²/m is 3.88 eV, as a mean over polarisations (5.8 across c and 0.00 along c). That is summed over the 2 transitions within about 0.03 eV of the lowest.", "Some polarisation reaches 1 per μm at 4.28 eV, and at 4.54 eV all of them do, a spread of 0.25 eV. By axis, it is first reached at 4.28 eV across c and 4.54 eV along c.", "Up to 11 eV, the mean ε₂, smoothed by 0.1 eV, has peaks of 3.9 at 8.7 eV, 3.7 at 9.3 eV and 3.4 at 10.5 eV."]}, "run_times": {"this_property": ["HSE06 single point with band energies (12 atoms, 64 k-points, bands at 1 k-point): 9 s on 16 vCPUs (AMD EPYC).", "r²SCAN single point with independent-particle optics (12 atoms, 147 k-points, 89 bands, k·p interpolation between the k-points): 38 s on 4 vCPUs (AMD EPYC).", "r²SCAN single point with independent-particle optics (12 atoms, 147 k-points, 1 k-point for the optics, 24 empty bands): 10 s on 4 vCPUs (AMD EPYC).", "Together these used 5.6 vCPU-minutes."]}}